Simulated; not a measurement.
{"title": "The residual resistivity of Al (fcc) with Hf on sites of Al, 12.0 for each 100 of all its sites", "composition, at.%": {"Al": 88.0, "Hf": 12.0}, "the perfect crystal": "Al (fcc), Fm-3m (225)", "series": ["The residual resistivity of Al (fcc) with Hf on sites of Al", "The residual resistivity of Al (fcc) with defects, about 12 for each 100 of all the crystal's sites", "The residual resistivity of metals with Hf on sites of the host, about 12 for each 100 of all the crystal's sites"], "method": "The Kubo–Greenwood formula, summed by our own script on the levels and velocities of plane-wave PAW DFT in VASP 6.6.1, in r²SCAN, PBEsol and LDA, all on structures that PBEsol relaxed at 400 eV on 2×2×2 k-points. Each method has one self-consistent run on each cell, on 8 other inequivalent k-points, at 400 eV, with a Gaussian smearing of 0.1 eV and the PBE PAW datasets Al and Hf_pv. The runs have no spin, and no moments were tried. A periodic cell conducts perfectly by itself, so each one's conductivity, as a mean over directions, was summed with an added scattering rate η of 0.1 to 0.5 eV (a Lorentzian's half width), and fitted to 1/(ρ + aη) + cη. The result is the cells' mean ρ, and the extrapolation is our own. The atoms are at rest, so it leaves out phonons, as well as grain boundaries, surfaces, spin–orbit coupling and localisation beyond the cell.", "structures found by": "Three supercells of different shapes each had 208 Al sites. In each, 25 random Al atoms were replaced by Hf. Each cell was shaken and relaxed on the learned potential PET-MAD, and PBEsol then relaxed its atoms and its cell. The disorder is frozen in, and wasn't annealed. We didn't calculate whether the crystal would hold so much, or would hold it in this form, so a real film may instead have other defects, clusters or a second phase.", "our tests": "We compared about 680 of our results with about 3 defects for each 100 sites, in PBEsol, with the dilute limit by another method and program, which they needn't match exactly. In hosts with ample carriers, about 530 defects with no spin gave a median of 0.99 times that limit, with four fifths between 0.78 and 1.22 times, and all between 0.3 and 2.5. Another 70 weak scatterers, whose limit is under 5 µΩ·cm, gave 0.8 to 2.3 times, and 34 that were run with spin 0.2 to 1.9. In semimetals and other hosts with few carriers, 46 gave 0.1 to 3.3 times. That leaves out the cases that we call unresolved and ten whose guests lay in another place, and no larger amount was compared. The functionals share these errors, so their spread is no bound on them.", "lab check": "This method narrowly passed its lab check on crystals. r²SCAN (or PBEsol, for three with moments) was off by a factor of 1.32 on average, where our limit for passing is 1.35, against the measured residual resistivities of 21 crystals with 2 to 26% of vacancies or solutes. It gave 0.6 to 1.3 times the measured value, but 3.5 times for one nitride whose perfect crystal is unstable. It put in the right order all ten pairs that differ only in amount, and whose measured values differ by over 20%. None had interstitials or exchanged atoms, and none was of NiAl, TiN, Ru, Mo, Rh or Ir.", "results": {"r²SCAN": {"the residual resistivity, in µΩ·cm": 62.1, "the same from each cell alone, µΩ·cm": [61.8, 60.6, 63.7], "the same from η of 0.2 to 0.6 eV, µΩ·cm": 62.7, "the same for the perfect crystal, which should give zero, µΩ·cm": 0.0, "states at the Fermi level, per eV and atom": 0.43, "the perfect crystal's states there": 0.41}, "PBEsol": {"the residual resistivity, in µΩ·cm": 60.4, "the same from each cell alone, µΩ·cm": [59.8, 59.0, 62.5], "the same from η of 0.2 to 0.6 eV, µΩ·cm": 60.9, "the same for the perfect crystal, which should give zero, µΩ·cm": 0.1, "states at the Fermi level, per eV and atom": 0.46, "the perfect crystal's states there": 0.43}, "LDA": {"the residual resistivity, in µΩ·cm": 60.5, "the same from each cell alone, µΩ·cm": [59.7, 59.1, 62.7], "the same from η of 0.2 to 0.6 eV, µΩ·cm": 60.9, "the same for the perfect crystal, which should give zero, µΩ·cm": 0.1, "states at the Fermi level, per eV and atom": 0.46, "the perfect crystal's states there": 0.42}}, "the methods' range, as % of their mean": 3, "the resistivity over the number of defects for each 100 of all the sites, µΩ·cm": {"r²SCAN": 5.2, "PBEsol": 5.0, "LDA": 5.0}, "each element's rough share of the states at the Fermi level within the atoms' spheres, in r²SCAN, %": {"Al": 48, "Hf": 52}, "the relaxed cells, in PBEsol": {"density, g/cm³": 4.46, "the perfect crystal's density, g/cm³": 2.76, "swelling over the perfect crystal with as many sites, % by volume (unsure by 0.5 points or more)": 3.8, "the largest principal strain of any cell against the perfect crystal, at equal volumes, % (unsure by up to 2 points)": 0.8, "rms move of the atoms from their sites, Å": 0.1, "shortest and typical distance from an atom of the first element to the nearest of the second, Å": {"Hf–Hf": [2.88, 3.0], "Hf–Al": [2.78, 2.83], "Al–Al": [2.72, 2.81]}}, "the first cell": {"vectors, Å": [[4.109, -10.094, 10.172], [4.069, -8.106, -12.221], [14.314, 6.064, 0.034]], "atoms, Å": [["Al", 18.37, -4.14, -10.2], ["Al", 18.29, -6.15, -8.15], ["Al", 18.26, -8.11, -6.08], ["Al", 16.4, -12.03, -4.05], ["Al", 18.42, -10.08, -3.98], ["Al", 20.49, -8.08, -3.9], ["Al", 18.39, -12.04, -1.93], ["Al", 12.33, -6.17, -10.17], ["Al", 14.32, -4.0, -10.1], ["Al", 16.36, -2.05, -10.07], ["Al", 10.24, -10.15, -8.13], ["Al", 12.27, -8.15, -8.11], ["Al", 14.28, -6.11, -8.1], ["Al", 16.31, -4.07, -8.08], ["Al", 10.22, -12.12, -6.09], ["Al", 12.24, -10.11, -6.04], ["Al", 14.27, -8.09, -6.06], ["Al", 16.27, -6.07, -6.08], ["Al", 18.39, -4.2, -6.06], ["Al", 10.19, -14.16, -4.07], ["Al", 12.24, -12.13, -4.01], ["Al", 14.29, -10.1, -4.03], ["Al", 16.34, -8.09, -4.08], ["Al", 18.41, -6.12, -4.0], ["Al", 10.17, -16.19, -2.04], ["Al", 12.2, -14.11, -2.0], ["Al", 14.24, -12.16, -2.05], ["Al", 16.28, -10.05, -2.04], ["Al", 18.39, -8.12, -1.96], ["Al", 18.34, -10.12, 0.06], ["Al", 20.42, -8.07, 0.13], ["Al", 6.14, -8.24, -10.25], ["Al", 10.22, -4.16, -10.21], ["Al", 8.15, -8.2, -8.23], ["Al", 10.2, -6.16, -8.22], ["Al", 14.22, -2.0, -8.11], ["Al", 16.29, -0.1, -8.1], ["Al", 8.18, -10.2, -6.17], ["Al", 10.19, -8.16, -6.15], ["Al", 12.22, -6.14, -6.11], ["Al", 14.27, -4.09, -6.03], ["Al", 16.36, -2.11, -6.07], ["Al", 8.19, -12.14, -4.02], ["Al", 10.21, -10.13, -4.07], ["Al", 12.26, -8.12, -4.04], ["Al", 14.3, -6.08, -4.03], ["Al", 16.38, -4.1, -4.03], ["Al", 8.22, -14.16, -1.95], ["Al", 10.21, -12.16, -1.97], ["Al", 12.23, -10.13, -2.0], ["Al", 14.26, -8.07, -2.03], ["Al", 18.38, -4.06, -1.97], ["Al", 8.17, -16.2, 0.06], ["Al", 12.29, -12.1, 0.07], ["Al", 14.23, -10.03, 0.02], ["Al", 16.3, -8.1, 0.08], ["Al", 18.38, -6.11, 0.06], ["Al", 14.3, -12.1, 2.11], ["Al", 16.29, -10.08, 2.07], ["Al", 18.35, -8.09, 2.09], ["Al", 4.07, -8.19, -8.19], ["Al", 6.14, -6.19, -8.16], ["Al", 8.23, -4.09, -8.14], ["Al", 8.21, -6.15, -6.16], ["Al", 10.18, -4.16, -6.15], ["Al", 12.22, -2.08, -6.1], ["Al", 14.26, -0.07, -6.06], ["Al", 6.15, -10.16, -4.0], ["Al", 8.16, -8.19, -4.13], ["Al", 10.19, -6.15, -4.11], ["Al", 12.3, -4.1, -4.05], ["Al", 14.36, -2.08, -4.02], ["Al", 16.39, -0.07, -4.04], ["Al", 6.17, -12.12, -1.93], ["Al", 10.3, -8.1, -2.04], ["Al", 12.26, -6.1, -2.0], ["Al", 14.39, -4.06, -1.99], ["Al", 16.43, -2.02, -2.03], ["Al", 8.2, -12.12, 0.08], ["Al", 10.29, -10.09, 0.06], ["Al", 12.28, -8.07, 0.02], ["Al", 14.3, -6.07, 0.01], ["Al", 16.37, -4.09, -0.01], ["Al", 8.16, -14.17, 2.07], ["Al", 10.24, -12.05, 2.1], ["Al", 12.31, -10.05, 2.12], ["Al", 14.32, -8.02, 2.1], ["Al", 16.33, -6.05, 2.1], ["Al", 18.4, -4.13, 2.07], ["Al", 16.38, -7.97, 4.15], ["Al", 18.45, -6.02, 4.12], ["Al", 4.06, -6.14, -6.16], ["Al", 6.19, -4.04, -6.18], ["Al", 8.21, -2.01, -6.09], ["Al", 4.09, -8.19, -4.1], ["Al", 8.18, -4.1, -4.13], ["Al", 10.21, -2.14, -4.16], ["Al", 12.39, -0.03, -4.03], ["Al", 14.32, 1.99, -4.02], ["Al", 6.07, -8.11, -1.99], ["Al", 8.15, -6.18, -2.06], ["Al", 12.36, -2.07, -2.03], ["Al", 14.36, 0.0, -1.99], ["Al", 6.14, -10.08, 0.03], ["Al", 8.23, -8.06, 0.06], ["Al", 10.22, -6.07, 0.03], ["Al", 12.29, -4.11, 0.0], ["Al", 14.33, -2.03, -0.05], ["Al", 16.38, 0.0, -0.04], ["Al", 6.13, -12.09, 2.06], ["Al", 8.2, -10.08, 2.05], ["Al", 10.3, -8.06, 2.06], ["Al", 12.26, -6.05, 2.07], ["Al", 14.3, -4.05, 2.0], ["Al", 16.27, -2.01, 1.98], ["Al", 8.17, -12.14, 4.09], ["Al", 10.24, -10.08, 4.09], ["Al", 12.27, -8.05, 4.18], ["Al", 14.27, -5.97, 4.1], ["Al", 16.34, -3.92, 3.97], ["Al", 14.31, -7.97, 6.15], ["Al", 16.44, -5.93, 6.05], ["Al", 4.09, -4.09, -4.14], ["Al", 6.13, -2.05, -4.1], ["Al", 8.13, 0.05, -4.07], ["Al", 4.1, -6.12, -2.04], ["Al", 12.23, 2.09, -2.08], ["Al", 14.26, 4.16, -2.1], ["Al", 6.12, -6.08, 0.03], ["Al", 8.19, -4.04, 0.04], ["Al", 12.32, 0.03, -0.03], ["Al", 14.27, 2.05, -0.09], ["Al", 6.23, -8.06, 2.01], ["Al", 8.23, -6.04, 2.05], ["Al", 10.26, -4.03, 2.12], ["Al", 12.31, -2.02, 2.08], ["Al", 14.3, 0.02, 1.94], ["Al", 6.18, -10.03, 4.04], ["Al", 8.21, -8.03, 4.03], ["Al", 10.24, -6.03, 4.12], ["Al", 12.26, -3.96, 4.12], ["Al", 14.3, -1.91, 3.98], ["Al", 16.35, 0.13, 3.91], ["Al", 6.07, -12.07, 6.05], ["Al", 8.18, -10.16, 6.08], ["Al", 16.35, -1.73, 6.07], ["Al", 12.36, -8.07, 8.13], ["Al", 14.4, -5.89, 8.1], ["Al", 16.41, -3.93, 8.17], ["Al", 2.02, -4.02, -2.11], ["Al", 4.05, -2.02, -2.12], ["Al", 6.09, -0.02, -2.0], ["Al", 4.07, -4.0, -0.09], ["Al", 6.1, -2.03, 0.0], ["Al", 8.21, 0.0, 0.01], ["Al", 10.28, 1.96, -0.07], ["Al", 4.1, -5.96, 1.97], ["Al", 6.19, -4.04, 2.06], ["Al", 8.19, -2.04, 2.06], ["Al", 10.25, -0.03, 2.14], ["Al", 12.25, 2.01, 2.04], ["Al", 4.09, -7.97, 3.81], ["Al", 6.19, -6.03, 4.07], ["Al", 8.21, -4.01, 4.14], ["Al", 10.24, -2.0, 4.16], ["Al", 12.23, 0.04, 4.12], ["Al", 6.29, -8.02, 6.08], ["Al", 8.16, -5.98, 6.14], ["Al", 10.19, -3.97, 6.19], ["Al", 12.23, -1.98, 6.15], ["Al", 6.09, -10.03, 8.07], ["Al", 8.15, -8.01, 8.26], ["Al", 10.24, -6.03, 8.23], ["Al", 2.01, -2.0, -0.14], ["Al", 4.07, -0.08, -0.06], ["Al", 6.22, 2.02, 0.02], ["Al", 2.05, -4.05, 1.8], ["Al", 4.13, -2.12, 2.01], ["Al", 6.15, -0.04, 2.01], ["Al", 4.17, -4.1, 4.08], ["Al", 4.2, -6.15, 6.1], ["Al", 4.09, -8.07, 8.22], ["Al", 4.07, -8.1, -12.15], ["Hf", 16.51, -14.16, -2.03], ["Hf", 20.44, -10.09, -1.89], ["Hf", 16.2, -12.05, -0.02], ["Hf", 8.15, -6.16, -10.3], ["Hf", 6.1, -10.33, -8.27], ["Hf", 12.26, -4.11, -8.13], ["Hf", 6.13, -12.32, -6.06], ["Hf", 16.37, -6.16, -2.01], ["Hf", 10.22, -14.16, 0.13], ["Hf", 6.1, -8.24, -6.2], ["Hf", 8.24, -10.07, -1.94], ["Hf", 14.41, -10.03, 4.21], ["Hf", 6.14, -6.12, -4.19], ["Hf", 10.21, -4.09, -2.05], ["Hf", 18.38, -3.78, 5.99], ["Hf", 16.32, 1.95, -6.1], ["Hf", 6.14, -4.08, -2.05], ["Hf", 8.15, -2.0, -2.03], ["Hf", 10.29, -0.09, -2.18], ["Hf", 4.06, -8.11, 0.13], ["Hf", 10.33, -2.0, 0.11], ["Hf", 10.09, -8.07, 6.17], ["Hf", 12.23, -5.94, 6.21], ["Hf", 14.44, -3.81, 6.05], ["Hf", 12.23, 4.1, 0.06]]}, "run_times": ["relaxations with the learned potential PET-MAD, and not DFT, 4 runs (208 atoms): 49 to 122 s each on 4 vCPUs (AMD EPYC).", "PBEsol relaxation, in VASP, 4 runs (208 atoms): 243 to 1,408 s each on 32 vCPUs (AMD EPYC, Intel Xeon).", "r²SCAN single point with optical matrix elements, in VASP, 6 runs (208 atoms): 614 to 3,732 s each on 32 vCPUs (AMD EPYC).", "PBEsol single point with optical matrix elements, in VASP, 6 runs (208 atoms): 307 to 843 s each on 32 vCPUs (AMD EPYC, Intel Xeon).", "LDA single point with optical matrix elements, in VASP, 6 runs (208 atoms): 200 to 1,117 s each on 32 vCPUs (AMD EPYC)."]}